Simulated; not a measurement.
{"formula": "Fe0.5Al0.5F3", "space_group": "R-3c", "property": "random alloy", "of": {"alloy": "Fe1-xAlxF3", "x": 0.5}, "method": {"name": "r²SCAN+U (U = 2.5 eV on Fe) on a special quasirandom cell of 64 atoms, at 0 K and without the entropy of mixing; the gap is HSE06's without spin–orbit coupling, from that cell's highest filled level to its lowest empty one", "program": "The DFT code, and icet 4.0 for the arrangement", "known_error": "In our tests on 44 magnetic insulators of 3d metals, HSE06 missed the measured gap, mostly an edge of absorption, by 0.7 eV on average, and was usually too wide."}, "notes": ["The gap is that of one small arrangement, whose outermost levels may lie on a few atoms, so it can differ in a larger cell.", "r²SCAN+U can choose the wrong magnetic order for an end member, or give one to a crystal that really has none.", "The distances are means over each shared site's 6 nearest atoms.", "The formation energy is relative to fcc Al, Fe's fitted energy and F₂'s fitted energy."], "structure": {"cell": {"a": 4.987, "c": 12.981}, "sites": [[{"Fe": 0.5, "Al": 0.5}, "6b", 0, 0, 0], ["F", "18e", 0.4008, 0, 0.25]], "relaxed_in": "r²SCAN+U", "starting_structure": "one between the relaxed FeF3 and AlF3, both begun in the structure of FeF3, which is a measured one from the Crystallography Open Database"}, "values": {"band_gap_eV": 5.46, "mixing_energy_meV_per_atom": 14.4, "interaction_parameter_eV_per_shared_site": 0.23, "formation_energy_eV_per_atom": -3.247, "net_spin_moment_μB_per_atom": 0.0, "mean_sizes_of_spin_moments_in_atomic_spheres_μB": {"Fe": 4.08}, "density_g_per_cm3": 3.51, "volume_Å3_per_atom": 11.65, "volume_above_vegards_law_percent": -0.8, "mean_nearest_neighbour_distances_Å": {"Fe–F": 1.93, "Al–F": 1.81}}, "ground_state": {"method": "r²SCAN+U", "program": "dft", "energy_above_hull_meV_per_atom": 14}, "notes_on_the_results": {"notes": ["The cell's spins were started in the antiferromagnetic order that was found for FeF3. No other start was tried, so a lower state may exist, and a real alloy's spins may be disordered. The mixing energy is taken from each end member's own lowest state, which for AlF3 has no moments.", "The structure is the supercell's average, in FeF3's symmetry, and the atoms lie up to 0.18 Å from its sites. A learned potential took the relaxation's first steps, and DFT finished it.", "Another structure of this formula, one from Alexandria in space group R-3, lies 1 meV per atom below the crystal, which counts as a tie, and has nearly the same volume."]}, "run_times": {"this_property": ["r²SCAN+U single point, 13 runs: from 4 s (8 atoms, 108 k-points, light settings) to 14 s (8 atoms, 432 k-points, spin-polarised) on 4 vCPUs (AMD EPYC), summing to 93 s.", "r²SCAN+U relaxation, 2 runs (8 atoms, 108 k-points, spin-polarised): 13 s (8 steps) and 15 s (7 steps) on 4 vCPUs (AMD EPYC).", "r²SCAN+U single point with band energies (8 atoms, 432 k-points, bands at 92 k-points, spin-polarised): 8 s on 16 vCPUs (AMD EPYC).", "r²SCAN+U single point with band energies (8 atoms, 432 k-points, bands at 7 k-points, spin-polarised): 13 s on 4 vCPUs (AMD EPYC).", "The learned potential PET-MAD, first guess at the structure, which DFT may not use (8 atoms): 11 s on 4 vCPUs (AMD EPYC).", "r²SCAN single point, 2 runs (8 atoms): 5 s (5×5×5 k-mesh, spin-polarised) and 5 s (432 k-points) on 4 vCPUs (AMD EPYC).", "r²SCAN relaxation (8 atoms, 5×5×5 k-mesh, 6 steps): 6 s on 4 vCPUs (AMD EPYC).", "r²SCAN single point with band energies, 2 runs (8 atoms, 432 k-points): 5 s (bands at 3 k-points) and 8 s (bands at 101 k-points) on 4 vCPUs (AMD EPYC).", "The learned potential PET-OMat, relaxations of the shaken end members, with the choice of their supercell (64 atoms): 29 s on 4 vCPUs (AMD EPYC).", "icet and the learned potential PET-OMat, search for a special quasirandom structure, and its relaxation to start DFT from (64 atoms): 44 s on 4 vCPUs (AMD EPYC).", "r²SCAN+U relaxation (64 atoms, 3×3×3 k-mesh, spin-polarised, 6 steps): 2.1 min on 16 vCPUs (AMD EPYC).", "r²SCAN+U single point (64 atoms, 60 k-points, spin-polarised): 2.5 min on 16 vCPUs (AMD EPYC).", "r²SCAN+U single point with band energies, 2 runs (64 atoms, 60 k-points, spin-polarised): 3.0 min (bands at 14 k-points) and 4.7 min (bands at 96 k-points) on 16 vCPUs (AMD EPYC).", "HSE06 single point with band energies (64 atoms, 8 k-points, bands at 1 k-point, spin-polarised): 75 s on 32 vCPUs (AMD EPYC).", "Together these used 4.3 vCPU-hours.", "Its runs, timed or not, include those on its pure end members."]}}